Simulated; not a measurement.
{"step": "Hf(NH2)(HI)* → Hf(NH2)* + HI*", "face": "HfN(100)", "about": "Part of a network of reactions for the thermal atomic layer deposition of HfN on itself. The slab was cut from the crystal at rev-vdW-DF2's lattice (a = 4.529 Å), and is 6.9 Å thick, with its lowest 50% of atoms held and Hf and N outermost. In rev-vdW-DF2 it had the lowest surface energy of 6 endings with the film's own formula, of 6 low-index faces that aren't polar, each in its smallest cell. In rev-vdW-DF2's tests of this slab with Cl, CO and an adatom, a finer k-mesh than the energies' moved an energy of adsorption by up to 0.02 eV (1.1%), a wider cell (where the site was the same) by 0.01 eV (0.6%), and more held layers by 0.07 eV (3.0%), where the percentages are of those energies' mean size. Its low work function can bring the program's warning of density in the vacuum, but 7.5 Å more vacuum moved the energies of NH₃, NH₂ and Br by at most 0.001 eV (0.1% of their binding). Vibrations are taken on a rigid slab, so by the reduced mass the stretch of a bond to one of its N, other than H's, can be a quarter or more too low.", "method": "Plane-wave PAW DFT in our DFT code. rev-vdW-DF2 made the structures and vibrations, from starts that learned potentials proposed, and r²SCAN+rVV10, optB88-vdW and RPBE are single points on those structures. optB88-vdW is close kin to rev-vdW-DF2, so their agreement shows little, and RPBE has no dispersion, so it binds large fragments too weakly. A star marks what is adsorbed. Each fragment is alone in its cell on a clean face, where a film that grows is crowded and rough. Energies are electronic, with no zero-point energy unless they say so. The slab is Hf40N40, with its lowest 40 atoms held, in a cell of 1.03 nm² by 25 Å, with a dipole correction. Its k-mesh is 2×2 shifted for structures and 3×3 for energies, which are extrapolated from a Gaussian smearing of 0.2 eV. Each energy had a search for lower electronic states. rev-vdW-DF2's also tested for a magnet, and the other methods have spin only where it found one. Wavenumbers are with the slab held still, so by the reduced mass the stretch of a bond to one of its atoms is too low, by up to about half where that atom is much the lighter. Reactants and products are each at their lowest found, and apart, from runs that aren't among those timed here. Atoms count as bonded within 1.22 times the sum of their covalent radii plus 0.1 Å, and hollows of different stacking aren't told apart.", "search": "The learned potential PET-MAD began 18 scans and 40 guesses with the bonds half made, and refined the lowest, which it also tried at 24 other places. Another learned potential climbed from 32 copies of the lowest tops. DFT tried 4 of the lowest paths, and a lower one may exist. Moves between sites and conformers are taken to be faster than the step. One calculator jumped between all these structures, which is the likely cause of any warning on its trajectory's energy.", "known_errors": ["Against 15 barriers of small molecules on Ru, Rh, Ir and NiAl, derived from measurements (three are those of functionals that match molecular beams, one of them RPBE), the mean absolute error was 0.41 eV (46% of the mean size) in rev-vdW-DF2, 0.50 (55%) in r²SCAN+rVV10, 0.35 (39%) in optB88-vdW and 0.16 (18%) in RPBE. On average rev-vdW-DF2 put the 7 from the gas 0.56 eV (77%) too low, the 5 splittings on the surface 0.29 eV (31%) too low and the 3 recombinations 0.28 eV (22%) too high. In rev-vdW-DF2, 29 differences between them of over 0.2 eV (0.87 on average) were 58% off, and 86% had the right sign. So rev-vdW-DF2 missed our pass mark (0.2 eV and 25%, with differences under 50% off and 85% right in sign). RPBE met it. Trends between faces are barely tested. No measured case had a halogen, a precursor or a large ligand, or was on Mo or a silicide.", "In all 26 whole reactions that were checked against tabulated enthalpies (of metal halides, carbonyls and RuO₄), all four methods put the way from the gaseous precursor to the film too far uphill, by a mean 1.6 to 1.9 eV a molecule (47% to 57% of the mean size). Their spread doesn't show this error, and how it's shared among the steps is unknown.", "A random 162 steps were searched again on PET-MAD alone, about three times as hard and from another seed. In rev-vdW-DF2 its top was over 0.1 eV lower (about 14% of a typical barrier) in 24, and that much higher in 11. Only 10 of the lower ones were converged saddles that lead to the products, and those were at most 0.5 eV lower.", "As a test of the program alone, VASP made r²SCAN+rVV10 single points on the same structures for 1099 steps of smaller fragments without spin. Its barriers differed from our DFT code's by a mean 0.004 eV (0.6% of their mean size), and by at most 0.03."], "outcome": "On the lowest proposed path DFT couldn't converge this step's saddle, so the barrier is only an estimate, which may be too high or too low. The top is no stationary point: DFT relaxed it with its reacting coordinates held where PET-MAD's path was highest, and with springs on any other bond within the adsorbate that was about to part. Its distances from the slab were held too, as a first relaxation slid away from that point or was otherwise unsound. ", "in_rev-vdW-DF2": {"apart": {"Hf(NH2)*": "Hf to 4 Hf and 1 N; N to 1 Hf"}, "along_the_path": {"top": {"eV_against_the_top_on_the_structures_mesh": 0.0, "parting_Hf1–I2_Å": 5.05, "bonded": "Hf to 4 Hf and 1 N; I to 1 Hf; N to 1 Hf"}}, "at_the_top": {"bonds_to_the_slab_Å": {"Hf1–N(s)": [2.06], "Hf1–Hf(s)": [3.08, 3.09, 3.11, 3.12], "I2–Hf(s)": [3.49], "N4–Hf(s)": [2.3]}, "own_bonds_Å": {"I2–H3": 1.75, "Hf1–N4": 2.15, "N4–H5": 1.03, "N4–H6": 1.03}, "bader_charge_e": -0.21, "bader_charges_e": {"Hf1": 0.75, "I2": -0.16, "H3": -0.15, "N4": -1.35, "H5": 0.34, "H6": 0.35}, "work_function_eV": {"clean": 2.87, "with_it": 3.12}, "d_band_centre_of_the_bonded_atoms_when_clean_eV": 1.44, "moment_of_the_cell_μB": 0.4, "largest_move_of_a_slab_atom_Å": 0.14, "wavenumbers_cm-1": "25i 8i 49 65 82 136 156 201 296 320 453 460 594 607 1258 1446 3283 3369", "structure_Å": "Hf1 0.00 0.00 2.04; I2 -4.74 1.43 3.03; H3 -6.40 1.50 3.57; N4 1.90 -0.97 2.28; H5 1.88 -1.91 2.70; H6 2.64 -0.43 2.74; Hf(s) 2.11 -1.05 -0.01; Hf(s) -0.99 -2.07 -0.03; Hf(s) 1.09 2.05 -0.03; Hf(s) -2.02 1.02 -0.06; N(s) 0.05 -0.01 -0.03; Hf(s) -5.00 -0.02 -0.14"}}, "notes": ["Hf(NH2)(HI)* has no energy, as it relaxed to Hf(NH2)I* + H*.", "HI* has no energy, as it relaxed to H* + I*."], "run_times": ["a search for a fragment's poses with the learned potential PET-MAD (86 atoms): 320 s on 16 vCPUs (AMD EPYC).", "a search for a step's saddles with the learned potential PET-MAD (86 atoms): 2,108 s on 16 vCPUs (Intel Xeon).", "rev-vdW-DF2 search for a saddle and its ends in our DFT code, with the learned potential PET-MAD choosing the steps, 2 runs (86 atoms): 5,999 to 27,135 s each on 16 vCPUs (AMD EPYC, Intel Xeon).", "rev-vdW-DF2 relaxation of a slab in our DFT code (80 atoms): 41 s on 16 vCPUs (AMD EPYC).", "rev-vdW-DF2 single point on a slab in our DFT code, with a search for lower electronic states, 3 runs (80 to 86 atoms): 50 to 1,619 s each on 16 vCPUs (AMD EPYC, Intel Xeon).", "r²SCAN+rVV10 single point on a slab in our DFT code, with a search for lower electronic states, 2 runs (80 to 86 atoms): 185 to 2,326 s each on 16 vCPUs (AMD EPYC).", "optB88-vdW single point on a slab in our DFT code, with a search for lower electronic states, 2 runs (80 to 86 atoms): 68 to 1,127 s each on 16 vCPUs (AMD EPYC, Intel Xeon).", "RPBE single point on a slab in our DFT code, with a search for lower electronic states, 2 runs (80 to 86 atoms): 60 to 639 s each on 16 vCPUs (AMD EPYC).", "searches for saddles and their ends with a learned potential, and not DFT (86 atoms): 28 s on one shared H100.", "rev-vdW-DF2 relaxation of a held top in our DFT code, with the learned potential PET-MAD choosing the steps, 2 runs (86 atoms): 192 to 827 s each on 16 vCPUs (Intel Xeon).", "rev-vdW-DF2 force constants of an adsorbate by finite differences in our DFT code (86 atoms): 1,062 s on 16 vCPUs (AMD EPYC)."]}